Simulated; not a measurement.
{"formula": "Sr2LaTaO6", "space_group": "P2_1/c", "property": "relaxed structure and formation energy", "method": {"name": "r²SCAN", "program": "dft", "known_error": "On oxides and halides in our tests, it missed measured formation enthalpies by 0.07 eV per atom and volumes by 1% on average. Its competing phases and elements may have used any of our builds. Put on one zero, their energies agreed within 0.13 meV per atom in nine of ten, but about one magnetic run in fifty ended in another state."}, "notes": ["A learned potential took the relaxation's first steps, and DFT finished it. No distortion of lower symmetry was looked for, except any that an order of spins or orbitals brings, so the crystal may be unstable against one.", "The values with spin–orbit coupling rest on a further run, with no atom moved. All the others leave it out.", "The hull is built from a list of measured and predicted phases of these elements, in the same method. Most of those were relaxed by a learned potential and then loosely by DFT, which in a few left the potential's cell as it was.", "In our tests the cohesive energies of 22 transition metals missed by 0.4 eV per atom on average, and a compound carries its elements' errors in proportion.", "A label such as O1 counts that element's sites, in the structure's order.", "In a wide-gap oxide of Ti, V, Nb, Ta, Mo or W, the gap in r²SCAN is typically 0 to 15% below the measured edge of absorption, by our tests."], "structure": {"cell": {"a": 5.889, "b": 6.069, "c": 10.254, "beta": 124.73}, "sites": [["Sr", "4e", 0.2606, 0.0467, 0.7475], ["La", "2a", 0, 0, 0], ["Ta", "2d", 0.5, 0, 0.5], ["O", "4e", 0.1748, 0.0415, 0.2751], ["O", "4e", 0.2741, 0.6826, 0.048], ["O", "4e", 0.3829, 0.2286, 0.0601]], "relaxed_in": "r²SCAN", "before_relaxation": {"source": "a calculated one from the Alexandria database", "space_group": "P2_1/c", "cell": {"a": 5.929, "b": 6.109, "c": 10.327, "beta": 124.71}, "sites": [["Sr", "4e", 0.2602, 0.0456, 0.7472], ["La", "2a", 0, 0, 0], ["Ta", "2d", 0.5, 0, 0.5], ["O", "4e", 0.1746, 0.0411, 0.2742], ["O", "4e", 0.2734, 0.6841, 0.0475], ["O", "4e", 0.3808, 0.2285, 0.0598]]}}, "values": {"formation_energy_eV_per_atom": -3.372, "energy_above_hull_meV_per_atom": 5, "cohesive_energy_eV_per_atom": 6.62, "band_gap_eV": 4.31, "gap_is_direct": false, "least_direct_gap_eV": 4.47, "density_g_per_cm3": 6.52, "volume_Å3_per_atom": 15.06, "magnetic_order": "none", "formation_energy_with_spin_orbit_eV_per_atom": -3.371, "band_gap_with_spin_orbit_eV": 4.27, "least_direct_gap_with_spin_orbit_eV": 4.42, "dimensions_of_bonding": 3, "is_polar": false, "nearest_neighbours_Å": {"Ta–O": 2.0, "La–O": 2.38, "Sr–O": 2.5}, "neighbours": {"Sr": "8 O at 2.50 to 3.06 Å [1 more O at 3.50 Å]", "La": "6 O (2 at 2.38, 2 at 2.40 and 2 at 2.41 Å) [LaO₆ octahedron, angles 86 to 94°]", "Ta": "6 O (4 at 2.00 and 2 at 2.01 Å) [TaO₆ octahedron]", "O1": "1 Ta at 2.00 Å, 1 La at 2.40 Å and 2 Sr at 2.50 and 2.60 Å", "O2": "1 Ta at 2.00 Å, 1 La at 2.38 Å and 3 Sr (1 at 2.51, 1 at 2.84 and 1 at 2.98 Å)", "O3": "1 Ta at 2.01 Å, 1 La at 2.41 Å and 3 Sr (1 at 2.52, 1 at 2.77 and 1 at 3.06 Å)"}, "shortest_distances_of_other_pairs_Å": {"Sr–La": 3.45, "Sr–Ta": 3.48}, "lowest_mixture_of_other_formulas": [{"formula": "Sr4Ta2O9", "space_group": "P2_1/c", "share_of_atoms": 0.75, "formation_energy_eV_per_atom": -3.276, "structure_is_from": "Alexandria"}, {"formula": "La2O3", "space_group": "P-3m1", "share_of_atoms": 0.25, "formation_energy_eV_per_atom": -3.683, "structure_is_from": "the Materials Project"}], "energy_above_that_mixture_meV_per_atom": 5}, "notes_on_the_results": {"notes": ["Through its 8 O, Sr shares faces with 1 La and 1 Ta, edges with 4 Sr, 2 La and 2 Ta, and corners with 6 Sr, 1 La and 1 Ta. Through its 6 O, La shares faces with 2 Sr, edges with 4 Sr, and corners with 2 Sr and 6 Ta. Through its 6 O, Ta shares faces with 2 Sr, edges with 4 Sr, and corners with 2 Sr and 6 La.", "The formation energy is relative to fcc Sr (ferromagnetic in r²SCAN, unlike the real metal; the moments lower that metal by about 8 meV per Sr atom), double hcp La, bcc Ta and O₂ molecules.", "Learned potentials relaxed some other structures of this formula and put them higher, and DFT didn't calculate them. The nearest is in space group Fm-3m, and is estimated to lie about 135 meV per atom higher.", "The relaxed crystal is itself among the listed phases, one built by analogy with a form of Sr₂NdTaO₆.", "No moments survive from a start with parallel spins.", "The band gap is indirect, from the zone-boundary point k = (0.5, 0, 0) to Γ. The least direct gap lies at a point near k = (0.06, 0, −0.03). Here k is in the reciprocal axes of the conventional cell."]}, "run_times": {"relaxation_and_ground_state": ["The learned potential PET-MAD, first guess at the structure, which DFT may not use (20 atoms): 21 s on 4 vCPUs (AMD EPYC).", "r²SCAN single point, 2 runs (20 atoms): 9 s (24 k-points) and 20 s (36 k-points, spin-polarised) on 4 vCPUs (AMD EPYC).", "r²SCAN single point (20 atoms, 140 k-points): 11 s on 16 vCPUs (AMD EPYC).", "r²SCAN relaxation (20 atoms, 36 k-points, 5 steps): 9 s on 16 vCPUs (AMD EPYC).", "r²SCAN single point with band energies, 2 runs (20 atoms, 36 k-points): 12 s (bands at 50 k-points) and 13 s (bands at 97 k-points) on 16 vCPUs (AMD EPYC).", "r²SCAN single point with band energies (20 atoms, 36 k-points, bands at 20 k-points): 17 s on 4 vCPUs (AMD EPYC).", "r²SCAN+SOC single point with band energies (20 atoms, 24 k-points, bands at 15 k-points): 17 s on 16 vCPUs (AMD EPYC).", "Together these used 21 vCPU-minutes."]}}